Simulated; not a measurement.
{"formula": "LiV2O2F3", "space_group": "Cc", "property": "relaxed structure and formation energy", "method": {"name": "r²SCAN+U (U = 1 eV on V)", "program": "dft", "known_error": "On oxides and halides with a U in our tests, it missed measured formation enthalpies by 0.03 eV per atom and volumes by 1% on average. Its competing phases and elements may have used any of our builds. Put on one zero, their energies agreed within 0.13 meV per atom in nine of ten, but about one magnetic run in fifty ended in another state."}, "notes": ["A learned potential took the relaxation's first steps, and DFT finished it. No distortion of lower symmetry was looked for, except any that an order of spins or orbitals brings, so the crystal may be unstable against one.", "The hull is built from a list of measured and predicted phases of these elements, in the same method. Most of those were relaxed by a learned potential and then loosely by DFT, which in a few left the potential's cell as it was.", "The energies of the metals with a U, and of O₂, F₂ and Cl₂, each have a shift that is fitted to measured formation enthalpies.", "In our tests on fluorides of Cr and Co, the method favoured the metal's higher valence by about 0.2 eV per metal atom, which bears on the energy above the hull.", "A label such as V1 counts that element's sites, in the structure's order.", "The formation energy is relative to bcc Li, V's fitted energy, O₂'s fitted energy and F₂'s fitted energy.", "The relaxed crystal is itself among the listed phases, one from the Materials Project.", "Its gap is called direct or indirect in the zone of the magnetic cell, which is twice as large as the crystal's primitive cell and folds its bands.", "In our tests on five chlorides and bromides, the gap in r²SCAN with a U was up to 1.5 eV too narrow. We have tested no fluoride, whose gap may be several eV too narrow.", "r²SCAN+U can choose the wrong magnetic order, or give one to a crystal that really has none."], "caution": "Some of these results are doubtful; see the notes after them.", "structure": {"cell": {"a": 10.481, "b": 5.035, "c": 7.033, "beta": 111.12}, "sites": [["Li", "4a", 0, 0.1156, 0], ["V", "4a", 0.1714, 0.4882, 0.8957], ["V", "4a", 0.2801, 0.0051, 0.1468], ["O", "4a", 0.1711, 0.3268, 0.157], ["O", "4a", 0.2632, 0.1634, 0.8788], ["F", "4a", 0.0987, 0.1788, 0.4834], ["F", "4a", 0.3517, 0.3302, 0.5641], ["F", "4a", 0.4725, 0.1544, 0.2772]], "relaxed_in": "r²SCAN+U (U = 1 eV on V)", "before_relaxation": {"source": "a calculated one from the Materials Project", "space_group": "Cc", "cell": {"a": 10.709, "b": 5.144, "c": 7.138, "beta": 111.1}, "sites": [["Li", "4a", 0, 0.1137, 0], ["V", "4a", 0.1711, 0.4883, 0.8964], ["V", "4a", 0.2796, 0.0071, 0.1464], ["O", "4a", 0.1695, 0.3249, 0.1555], ["O", "4a", 0.2645, 0.1628, 0.8807], ["F", "4a", 0.099, 0.179, 0.4833], ["F", "4a", 0.3511, 0.3314, 0.5649], ["F", "4a", 0.4712, 0.151, 0.2789]]}}, "values": {"formation_energy_eV_per_atom": -2.877, "energy_above_hull_meV_per_atom": 59, "band_gap_eV": 1.05, "gap_is_direct": true, "least_direct_gap_eV": 1.05, "density_g_per_cm3": 3.8, "volume_Å3_per_atom": 10.82, "magnetic_order": "antiferromagnetic", "kind_of_order_is_decided_in_this_method": true, "net_moment_μB_per_formula_unit": 0.0, "dimensions_of_bonding": 3, "is_polar": true, "nearest_neighbours_Å": {"Li–F": 1.79, "V–O": 1.9}, "neighbours": {"Li": "3 F (1 at 1.79, 1 at 1.83 and 1 at 1.89 Å) and 1 O at 2.03 Å [LiF₃O, with angles of 88 to 134°]", "V1 and V2": "3 O at 1.90 to 2.01 Å and 3 F at 2.02 to 2.07 Å [VO₃F₃ octahedron, angles 80 to 102°]", "O1": "3 V (1 at 1.92, 1 at 2.00 and 1 at 2.01 Å) and 1 Li at 2.03 Å", "O2": "3 V (1 at 1.90, 1 at 1.92 and 1 at 1.99 Å)", "F1, F2 and F3": "1 Li at 1.79 to 1.89 Å and 2 V at 2.02 to 2.07 Å"}, "shortest_distances_of_other_pairs_Å": {"Li–V": 2.79, "V–V": 2.98, "Li–Li": 3.7}, "lowest_mixture_of_other_formulas": [{"formula": "LiV3O2F6", "space_group": "P2_1/c", "share_of_atoms": 0.6, "formation_energy_eV_per_atom": -3.049, "structure_is_from": "the Materials Project"}, {"formula": "V2O3", "space_group": "C2/c", "share_of_atoms": 0.25, "formation_energy_eV_per_atom": -2.517, "structure_is_from": "the Materials Project"}, {"formula": "LiF", "space_group": "Fm-3m", "share_of_atoms": 0.15, "formation_energy_eV_per_atom": -3.182, "structure_is_from": "the Materials Project"}], "energy_above_that_mixture_meV_per_atom": 59}, "notes_on_the_results": {"notes": ["Through its 1 O and 3 F, Li shares edges with 2 V, and corners with 5 V. Through its 3 O and 3 F, V1 shares edges with 1 Li and 2 V, and corners with 3 Li and 5 V (V–O/F–V 127 to 138°). Through its 3 O and 3 F, V2 shares edges with 1 Li and 2 V, and corners with 2 Li and 5 V (V–O/F–V 127 to 138°).", "Learned potentials relaxed some other structures of this formula and put them higher, and DFT didn't calculate them, so one may still be lower. The nearest are in space groups C2/c, C2/m and Cmcm, and are estimated to lie about 20, 20 and 25 meV per atom higher.", "Occupations of the d shells' natural orbitals, out of 1 for each spin, with U = 1 eV on V: V1, majority 0.98, 0.96, 0.30, 0.19, 0.17 and minority 0.22, 0.15, 0.10, 0.07, 0.06; V2, majority 0.99, 0.96, 0.29, 0.23, 0.17 and minority 0.22, 0.15, 0.10, 0.07, 0.06.", "The electrons with a U may settle in several states, and this is the lowest that a search found in this cell."]}, "run_times": {"relaxation_and_ground_state": ["The learned potential PET-OMat, first guess at the structure, which DFT may not use (16 atoms): 12 s on 4 vCPUs (AMD EPYC).", "r²SCAN+U single point, 16 runs: from 6 s (16 atoms, 36 k-points, light settings) to 41 s (16 atoms, 60 k-points, spin-polarised) on 4 vCPUs, summing to 6.5 min.", "r²SCAN+U single point, 5 runs (spin-polarised): from 15 s (32 atoms, 24 k-points, light settings) to 36 s (16 atoms, 240 k-points) on 16 vCPUs (Intel Xeon), summing to 2.1 min.", "r²SCAN+U search for the lowest filling of the orbitals, 2 runs (spin-polarised, light settings): 44 s (16 atoms, 15 k-points) and 44 s (32 atoms, 9 k-points) on 4 vCPUs (Intel Xeon).", "r²SCAN+U relaxation (16 atoms, 108 k-points, spin-polarised, 7 steps): 36 s on 16 vCPUs (Intel Xeon).", "r²SCAN+U single point with band energies, 2 runs (32 atoms, 120 k-points, spin-polarised): 77 s (bands at 40 k-points) and 2.2 min (bands at 85 k-points) on 16 vCPUs (Intel Xeon).", "Together these used 2.2 vCPU-hours."]}}